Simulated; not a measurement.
{"formula": "Sr2Ag4GaAl3", "space_group": "P-4m2", "property": "electric field gradients and quadrupole couplings", "method": {"name": "r²SCAN", "program": "dft", "known_error": "In our tests on 74 crystals, 83 quadrupole couplings of various elements lay typically 10% from the measured ones, and within 25% four times in five, though small ones can be far off."}, "notes": ["The gradients are for atoms at rest. Vzz is the tensor's principal value of largest size. A coupling is the size of eQVzz/h, for the isotope's tabulated quadrupole moment Q (Stone, IAEA, INDC(NDS)-0833, 2021). A site's number counts its element's sites in the structure's order."], "caution": "Some of these results are doubtful; see the notes after them.", "structure": {"cell": {"a": 4.501, "c": 10.858}, "sites": [["Sr", "2g", 0, 0.5, 0.2521], ["Ag", "1a", 0, 0, 0], ["Ag", "1b", 0.5, 0.5, 0], ["Ag", "2g", 0, 0.5, 0.6334], ["Ga", "1c", 0.5, 0.5, 0.5], ["Al", "1d", 0, 0, 0.5], ["Al", "2g", 0, 0.5, 0.8763]], "relaxed_in": "r²SCAN", "starting_structure": "a calculated one from the Alexandria database"}, "values": {"sites": {"Sr": {"Vzz_1e21_V_per_m2": 1.51, "asymmetry": 0.38, "isotope": "87Sr", "quadrupole_coupling_size_MHz": 11.1, "highest_NQR_line_MHz": 1.83}, "Ag1": {"Vzz_1e21_V_per_m2": 2.33, "asymmetry": 0.0}, "Ag2": {"Vzz_1e21_V_per_m2": 2.06, "asymmetry": 0.0}, "Ag3": {"Vzz_1e21_V_per_m2": null}, "Ga": {"Vzz_1e21_V_per_m2": -3.05, "asymmetry": 0.0, "isotope": "69Ga", "quadrupole_coupling_size_MHz": 12.6, "highest_NQR_line_MHz": 6.31}, "Al1": {"Vzz_1e21_V_per_m2": -1.49, "asymmetry": 0.0, "Vzz_axis": "along c", "isotope": "27Al", "quadrupole_coupling_size_MHz": 5.29, "highest_NQR_line_MHz": 1.59}, "Al2": {"Vzz_1e21_V_per_m2": 0.06, "asymmetry": 0.72, "Vzz_axis": "along c (towards a neighbouring Ag)", "isotope": "27Al", "quadrupole_coupling_size_MHz": 0.215, "highest_NQR_line_MHz": 0.06}}}, "ground_state": {"method": "r²SCAN", "program": "dft", "energy_above_hull_meV_per_atom": 81, "magnetic_order": "none"}, "notes_on_the_results": {"notes": ["In 10²¹ V/m², Vzz comes out as +0.34 (asymmetry 0.72) at Ag3. That isn't given as a value, since it changes much with the k-points.", "At Al2, a coarser mesh of k-points changes the gradient by 10%.", "By Löwdin's projections, Al1's p orbital along the axis of Vzz holds 0.88 electrons, and the two across it 0.69 each on average; Al2's p orbital along the axis of Vzz holds 0.82 electrons, and the two across it 0.84 each on average. These counts move charge from anions to cations, so they compare only between sites with like neighbours, and to about 0.03 electron. In our tests an imbalance of under 0.2 electron followed the gradient poorly.", "At Sr, Ag1, Ag2 and Ga, a coarser mesh of k-points may change the gradient by up to a quarter, or by 0.04 × 10²¹ V/m² where it is small."]}, "run_times": {"this_property": ["r²SCAN single point with electric field gradients (10 atoms, 1,800 k-points): 20 s on 16 vCPUs (AMD EPYC).", "r²SCAN single point with electric field gradients (10 atoms, 784 k-points): 50 s on 4 vCPUs (Intel Xeon).", "r²SCAN single point (10 atoms, 384 k-points): 35 s on 4 vCPUs (AMD EPYC).", "Together these used 11 vCPU-minutes."]}}